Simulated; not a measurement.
{"formula": "Na2Ca(SO4)2", "space_group": "C2/c", "property": "Seebeck coefficient against doping and temperature", "of": {"carriers": "electrons"}, "method": {"name": "Boltzmann equation at a constant relaxation time, on HSE06's bands with spin–orbit coupling, as our own script fitted them to its levels and r²SCAN's", "program": "The DFT code and BoltzTraP2 26.3.1", "known_error": "In our only tests with gaps over 1 eV in r²SCAN, on three oxides and TiCoSb, whose gaps reach 2.2 eV, it fell short of all 14 measured coefficients, typically by a third."}, "notes": ["BoltzTraP2 interpolated the bands from 109 k-points that symmetry leaves distinct, and misses further points near the edges by about 2 meV.", "Each mass is that of one parabolic band with as many electrons and the same conductivity or Seebeck coefficient.", "The values without an axis are for grains of all orientations side by side. In so low a symmetry the axes are the conductivity's principal ones, which are found anew at each doping and temperature.", "While one sign of carrier conducts, the coefficient depends on how the relaxation time changes with energy, and not on its length. The second set of values has scattering in proportion to the density of states, which in doped crystals missed measurements by more, nearly always falling short, and sometimes had the wrong sign.", "The highest power factor is sought among the dopings of 10¹⁷ to 10²¹ per cm³ that give the coefficient the carriers' own sign, and leave the Fermi level within 0.5 eV of the gap.", "Doping only moves the Fermi level in the static crystal's bands, which is crude at 10²¹ per cm³. Phonon drag and polarons are left out, and whether the crystal can be so doped or so heated isn't calculated.", "The remaining notes are on the crystal's structure and ground state.", "The gap in r²SCAN is typically 20 to 30% too narrow, by our tests."], "caution": "Some of these results are doubtful; see the notes after them.", "structure": {"cell": {"a": 10.04, "b": 8.278, "c": 8.473, "beta": 111.32}, "sites": [["Na", "8f", 0.1402, 0.0526, 0.4353], ["Ca", "4e", 0, 0.5604, 0.25], ["S", "8f", 0.1852, 0.285, 0.1891], ["O", "8f", 0.1134, 0.128, 0.1331], ["O", "8f", 0.1241, 0.4139, 0.0615], ["O", "8f", 0.1597, 0.2278, 0.7748], ["O", "8f", 0.1616, 0.3354, 0.3455]], "relaxed_in": "r²SCAN", "starting_structure": "a measured one from the Crystallography Open Database"}, "values": {"net_doping_per_cm3": [1e+18, 1e+19, 1e+20, 1e+21], "seebeck_coefficient_microvolt_per_K": {"300 K": [-412, -221, -72, null], "600 K": [-502, -306, -130, null], "900 K": [-555, -358, -173, null]}, "seebeck_coefficient_with_scattering_by_density_of_states_microvolt_per_K": {"300 K": [-364, -178, -48, null], "600 K": [-454, -260, -94, null], "900 K": [-506, -310, -130, null]}, "seebeck_coefficient_by_axis_microvolt_per_K": {"best conducting": {"300 K": [-411, -220, -73, null], "600 K": [-502, -306, -130, null], "900 K": [-556, -359, -173, null]}, "second": {"300 K": [-413, -222, -72, null], "600 K": [-503, -307, -130, null], "900 K": [-555, -358, -173, null]}, "third": {"300 K": [-412, -221, -72, null], "600 K": [-502, -306, -129, null], "900 K": [-555, -358, -173, null]}}, "conductivity_over_relaxation_time_1e18_per_ohm_m_s": {"300 K": [0.052, 0.52, 5.1, null], "600 K": [0.051, 0.51, 5.0, null], "900 K": [0.05, 0.5, 4.9, null]}, "conductivity_over_relaxation_time_by_axis_1e18_per_ohm_m_s": {"best conducting": {"300 K": [0.055, 0.55, 5.4, null], "600 K": [0.054, 0.54, 5.3, null], "900 K": [0.053, 0.53, 5.2, null]}, "second": {"300 K": [0.053, 0.53, 5.2, null], "600 K": [0.052, 0.52, 5.1, null], "900 K": [0.051, 0.51, 5.0, null]}, "third": {"300 K": [0.049, 0.49, 4.7, null], "600 K": [0.048, 0.47, 4.6, null], "900 K": [0.046, 0.46, 4.5, null]}}, "fermi_level_above_the_conduction_band_bottom_eV": {"300 K": [-0.06, 0.01, 0.14, null], "600 K": [-0.17, -0.05, 0.13, null], "900 K": [-0.31, -0.12, 0.1, null]}, "conductivity_mass_in_electron_masses": {"300 K": [0.54, 0.54, 0.55, null], "600 K": [0.55, 0.55, 0.56, null], "900 K": [0.56, 0.56, 0.57, null]}, "seebeck_mass_in_electron_masses": {"300 K": [0.53, 0.53, 0.54, null], "600 K": [0.53, 0.54, 0.54, null], "900 K": [0.54, 0.54, 0.54, null]}, "highest_power_factor_over_relaxation_time_1e10_W_per_m_K2_s": {"300 K": 3.1, "600 K": 8.4, "900 K": 15}, "doping_at_that_power_factor_per_cm3": {"300 K": 4e+19, "600 K": 9e+19, "900 K": 2e+20}, "seebeck_coefficient_at_that_power_factor_microvolt_per_K": {"300 K": -129, "600 K": -135, "900 K": -134}, "gap_of_these_bands_eV": 7.61}, "ground_state": {"method": "r²SCAN", "program": "dft", "energy_above_hull_meV_per_atom": 0, "magnetic_order": "none"}, "notes_on_the_results": {"notes": ["The bands are r²SCAN's, corrected by a fit to HSE06's own levels at 36 k-points. Near the edges the fit misses a point that is left out of it by about 2 meV, on average.", "The bands have a gap of 7.61 eV, against a gap of 6.47 eV in r²SCAN with spin–orbit coupling.", "Within 0.3 eV of their bottom, the conduction bands have minima at Γ (one valley).", "A null Seebeck coefficient at one doping is where the Fermi level would lie over 0.5 eV beyond the gap, which wasn't calculated."]}, "run_times": {"this_property": ["r²SCAN+SOC single point with band energies, 4 runs (26 atoms, 32 k-points): from 17 s (bands at 6 k-points) to 64 s (bands at 80 k-points) on 16 vCPUs (AMD EPYC), summing to 2.6 min.", "Gaussian-process model of a hybrid's correction to the bands, 3 runs: 1 to 2 s each on 4 vCPUs (Intel Xeon), summing to 4 s.", "HSE06+SOC single point with band energies, 3 runs (26 atoms, 12 k-points, light settings): from 64 s to 2.1 min (both of those: bands at 9 k-points) on 32 vCPUs, summing to 4.5 min.", "BoltzTraP2, band interpolation and Boltzmann transport (26 atoms, 14 bands, 109 irreducible k-points): 4 s on 4 vCPUs (Intel Xeon).", "BoltzTraP2, band interpolation and search for valleys (26 atoms, 14 bands, 109 irreducible k-points): 2 s on 4 vCPUs (Intel Xeon).", "Together these used 3.1 vCPU-hours."]}}